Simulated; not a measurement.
{"formula": "KMgF3", "space_group": "Pm-3m", "property": "relaxed structure and ground state", "method": {"name": "PBE+D3", "program": "dft", "in_general": "The crystal is relaxed with density functional theory in a plane-wave PAW code, using PBE+D3, with spin. That is PBE, a GGA functional, with the D3(BJ) correction for dispersion forces. DFT starts from a learned potential's guess (PET-MAD or PET-OMat) where that lies near the starting structure, and from the starting structure too where the guess goes far. A few collinear magnetic orders are tried wherever a moment survives, and the relaxation keeps the starting symmetry unless such an order lowers it. All this is at 0 K, for perfectly ordered crystals, without zero-point energy, spin–orbit coupling or a Hubbard U."}, "values": {"volume_Å3_per_atom": 12.96, "density_g_per_cm3": 3.08, "formation_energy_eV_per_atom": -3.349, "band_gap_eV": 7.16, "least_direct_gap_eV": 7.48, "magnetic_order": "none"}, "structure": {"cell": {"a": 4.017}, "sites": [["K", "1a", 0, 0, 0], ["Mg", "1b", 0.5, 0.5, 0.5], ["F", "3c", 0, 0.5, 0.5]], "relaxed_in": "PBE+D3", "starting_structure": "a measured one from the Crystallography Open Database", "before_relaxation": {"space_group": "Pm-3m", "cell": {"a": 3.99}, "sites": [["K", "1a", 0, 0, 0], ["Mg", "1b", 0.5, 0.5, 0.5], ["F", "3c", 0, 0.5, 0.5]]}}, "measured": ["Measured at an unlisted temperature: a = 3.990 Å (Chakhmouradian et al., Physics and Chemistry of Minerals, 2001; COD 9006966). The relaxed volume is 2.0% larger."], "notes_on_the_results": {"notes": ["Relaxed KMgF₃: space group Pm-3m, 5 atoms in the primitive cell, 12.96 Å³ per atom, 3.08 g/cm³", "Neighbours: K has 12 F at 2.84 Å [KF₁₂ cuboctahedron]. Mg has 6 F at 2.01 Å [MgF₆ octahedron]. F has 2 Mg at 2.01 Å (180° apart) and 4 K at 2.84 Å. The shortest K–Mg distance is 3.48 Å.", "Formation energy: −3.349 eV per atom, from bcc K (space group Im-3m), hcp Mg (space group P6_3/mmc) and F₂ molecules.", "Magnetism: no moments survive from a start with parallel spins.", "Band gap (PBE+D3): 7.16 eV, indirect, from R to Γ. The least direct gap is 7.48 eV, at Γ."]}, "run_times": {"this_calculation": ["PBE+D3 single point, 2 runs (5 atoms): 1 s (9×9×9 k-mesh) and 4 s (128 k-points, spin-polarised) on 4 vCPUs (Intel Xeon).", "PBE+D3 relaxation (5 atoms, 128 k-points, 5 steps): 7 s on 4 vCPUs (Intel Xeon).", "PBE+D3 single point with band energies, 2 runs (5 atoms, 128 k-points): 1 s (bands at 45 k-points) and 1 s (bands at 4 k-points) on 4 vCPUs (Intel Xeon).", "s-dftd3, D3 dispersion energies at several volumes (5 atoms): 1 s on 4 vCPUs (AMD EPYC).", "Together these used 60 vCPU-seconds."]}}